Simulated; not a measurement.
{"formula": "AgVF6", "space_group": "P4_2/mcm", "property": "phonon spectrum", "method": {"name": "harmonic phonons by finite displacements in r²SCAN", "program": "Our DFT code for the forces and phonopy 4.13 for the interpolation, with our own scripts for the force constants and sums", "known_error": "In our tests of r²SCAN, 11 of 136 crystals with a measured structure had an imaginary mode, and in 7 crystals whose lowest mode was at 20i to 73i cm⁻¹, VASP's lay within 9 cm⁻¹ of it."}, "notes": ["The force constants are from frozen waves at 6 distinct wavevectors, on a superlattice that is at least 9 Å across.", "The LO–TO splitting is from Born charges and ε∞ found by perturbation theory in our DFT code with r²SCAN.", "The optical frequencies at Γ are without the shift of the longitudinal modes.", "The zone's boundary is listed only where a wave doubles the cell.", "The dispersion's lines are in the reciprocal axes of the conventional cell, and run from Γ up to the wave that doubles the primitive cell. A point with * is interpolated, which is least sure for the lowest branches, and can make a real mode imaginary. At ζ = 0 the longitudinal modes have their shift for that direction. On a superlattice under 10 Å across, a low mode with * can be off by half or more, as one was in our test of HfVGe.", "A negative frequency is an imaginary one.", "The remaining notes are on the crystal's structure and ground state.", "r²SCAN puts Cu's and Ag's filled d levels too high, so such a compound's gap is typically 1 to 2 eV too narrow, and can close."], "caution": "Some of these results are doubtful; see the notes after them.", "values": {"has_imaginary_modes": true, "most_imaginary_frequency_cm-1": -50, "most_imaginary_at": "M", "highest_frequency_cm-1": 738, "optical_frequencies_at_gamma_cm-1": [-32, 22, 22, 55, 58, 58, 61, 75, 79, 79, 110, 129, 129, 131, 147, 147, 165, 177, 209, 210, 210, 283, 283, 299, 299, 305, 306, 306, 315, 322, 328, 331, 344, 514, 518, 532, 532, 598, 612, 612, 631, 631, 643, 648, 718], "highest_longitudinal_frequency_at_gamma_cm-1": 730, "frequencies_at_zone_boundary_cm-1": {"M": [-50, -50, 37, 46, 46, 60, 62, 70, 70, 83, 83, 86, 97, 110, 122, 139, 139, 141, 145, 145, 157, 185, 186, 186, 296, 296, 304, 310, 312, 313, 316, 316, 325, 325, 336, 346, 536, 536, 542, 558, 619, 630, 630, 637, 640, 641, 658, 658], "A": [-45, -45, 49, 49, 52, 52, 54, 54, 85, 85, 88, 88, 94, 94, 139, 139, 144, 144, 144, 144, 161, 161, 187, 187, 297, 297, 307, 307, 315, 315, 317, 317, 326, 326, 340, 340, 535, 535, 550, 550, 629, 629, 638, 638, 640, 640, 650, 650], "X": [-30, -29, -17, 42, 49, 51, 54, 55, 55, 86, 87, 87, 103, 117, 125, 126, 126, 140, 150, 160, 161, 195, 196, 198, 284, 288, 306, 311, 312, 313, 316, 317, 319, 320, 335, 346, 521, 523, 524, 553, 602, 602, 603, 641, 643, 665, 669, 738], "Z": [-21, -21, 12, 12, 30, 30, 58, 58, 66, 66, 77, 77, 95, 95, 131, 131, 144, 144, 150, 150, 191, 191, 211, 211, 283, 283, 298, 298, 307, 307, 317, 317, 325, 325, 336, 336, 516, 516, 531, 531, 616, 616, 627, 627, 645, 645, 711, 711], "R": [-19, -19, 34, 34, 44, 44, 56, 56, 71, 71, 89, 89, 105, 105, 124, 124, 146, 146, 146, 146, 177, 177, 197, 197, 286, 286, 311, 311, 312, 312, 318, 318, 322, 322, 339, 339, 522, 522, 535, 535, 604, 604, 637, 637, 644, 644, 706, 706]}, "dispersion_cm-1": {"(ζ, 0, 0)": {"ζ = 0": [-32, 0, 0, 0, 22, 40, 55, 58, 58, 61, 75, 79, 79, 110, 129, 131, 140, 147, 147, 165, 177, 209, 210, 211, 283, 286, 299, 305, 306, 306, 308, 315, 322, 328, 331, 344, 514, 518, 532, 532, 598, 612, 613, 631, 643, 648, 718, 730], "ζ = 1/4*": [-17, -9, 29, 33, 42, 47, 52, 56, 64, 66, 72, 78, 83, 116, 128, 129, 136, 142, 147, 164, 169, 202, 204, 205, 283, 288, 303, 308, 309, 310, 310, 316, 322, 325, 333, 345, 515, 520, 528, 541, 600, 608, 617, 640, 646, 647, 692, 734], "ζ = 1/2": [-30, -29, -17, 42, 49, 51, 54, 55, 55, 86, 87, 87, 103, 117, 125, 126, 126, 140, 150, 160, 161, 195, 196, 198, 284, 288, 306, 311, 312, 313, 316, 317, 319, 320, 335, 346, 521, 523, 524, 553, 602, 602, 603, 641, 643, 665, 669, 738]}, "(ζ, ζ, 0)": {"ζ = 0": [-32, 0, 0, 0, 22, 40, 55, 58, 58, 61, 75, 79, 79, 110, 129, 131, 140, 147, 147, 165, 177, 209, 210, 211, 283, 286, 299, 305, 306, 306, 308, 315, 322, 328, 331, 344, 514, 518, 532, 532, 598, 612, 613, 631, 643, 648, 718, 730], "ζ = 1/4*": [-2, 12, 34, 35, 44, 46, 48, 56, 59, 75, 80, 89, 93, 113, 123, 126, 136, 140, 146, 162, 162, 196, 196, 200, 287, 293, 300, 311, 311, 312, 312, 319, 320, 326, 334, 345, 523, 525, 533, 536, 606, 621, 637, 639, 644, 648, 673, 702], "ζ = 1/2": [-50, -50, 37, 46, 46, 60, 62, 70, 70, 83, 83, 86, 97, 110, 122, 139, 139, 141, 145, 145, 157, 185, 186, 186, 296, 296, 304, 310, 312, 313, 316, 316, 325, 325, 336, 346, 536, 536, 542, 558, 619, 630, 630, 637, 640, 641, 658, 658]}, "(0, 0, ζ)": {"ζ = 0": [-32, 0, 0, 0, 22, 22, 58, 58, 61, 75, 79, 79, 80, 110, 129, 129, 131, 147, 147, 165, 178, 209, 210, 210, 283, 283, 299, 299, 306, 306, 314, 315, 322, 328, 331, 344, 514, 518, 532, 532, 612, 612, 631, 631, 643, 648, 703, 718], "ζ = 1/4*": [-23, -11, -11, 13, 13, 33, 52, 63, 63, 71, 78, 78, 85, 106, 130, 130, 138, 145, 145, 161, 181, 203, 211, 211, 283, 283, 298, 298, 306, 306, 315, 317, 322, 327, 331, 342, 515, 518, 532, 532, 614, 614, 630, 630, 643, 647, 705, 716], "ζ = 1/2": [-21, -21, 12, 12, 30, 30, 58, 58, 66, 66, 77, 77, 95, 95, 131, 131, 144, 144, 150, 150, 191, 191, 211, 211, 283, 283, 298, 298, 307, 307, 317, 317, 325, 325, 336, 336, 516, 516, 531, 531, 616, 616, 627, 627, 645, 645, 711, 711]}}, "density_of_states": {"bin_width_cm-1": 40, "percent_of_modes": [6, 14, 7, 12, 7, 2, 0, 17, 8, 0, 0, 0, 2, 7, 0, 7, 7, 2, 0], "percent_imaginary": 2.8}, "mean_frequency_cm-1": null, "zero_point_energy_meV_per_atom": null, "vibrational_entropy_J_per_K_mol_atoms": null, "isochoric_heat_capacity_J_per_K_mol_atoms": null}, "structure": {"cell": {"a": 4.79, "c": 9.139}, "sites": [["Ag", "2b", 0, 0, 0.25], ["V", "2c", 0.5, 0.5, 0], ["F", "4i", 0.236, 0.236, 0], ["F", "8o", 0.3128, 0.3128, 0.3624]], "relaxed_in": "r²SCAN", "starting_structure": "a guess, made by putting other elements into another crystal's structure, and relaxing or resizing it with learned potentials"}, "ground_state": {"method": "r²SCAN", "program": "our DFT code", "energy_above_hull_meV_per_atom": 7, "magnetic_order": "none"}, "notes_on_the_results": {"notes": ["There are imaginary modes at 6 of the 6 wavevectors that were calculated. The lowest calculated mode is 50i cm⁻¹ at M. It has 98% of its kinetic energy on F. F moves furthest. So the crystal would distort at 0 K, unless zero-point motion prevents it. Heat can make such a structure stable, which harmonic phonons can't show.", "The sums over the modes don't count as values, since they need every mode to be real. With every imaginary mode, which is 2.8% of all, taken as a real one of the same size, the sums over the zone give a mean frequency of 281 cm⁻¹, a zero-point energy of 52.2 meV per atom, and at 298 K an entropy of 30.0 and a heat capacity of 20.5 J/(K·mol of atoms). The lowest gap in the spectrum runs from 211 to 283 cm⁻¹.", "The remaining notes are on the crystal's structure and ground state.", "The crystal lies 7 meV per atom above another structure of this formula, one from Alexandria in space group R-3."]}, "run_times": {"this_property": ["Our DFT code, r²SCAN single point (16 atoms, 128 k-points): 12 s on 4 vCPUs (Intel Xeon).", "Our DFT code, r²SCAN single point, 38 runs: from 9 s (16 atoms, 128 k-points) to 72 s (32 atoms, 64 k-points) on 16 vCPUs, summing to 20 min.", "Our DFT code, r²SCAN DFPT permittivity and Born charges with their ground state (16 atoms, 100 k-points, further k-points of its own for the field's response): 13 s on 16 vCPUs (AMD EPYC).", "phonopy, phonon spectrum and thermal properties from given force constants (16 atoms): 3 s on 4 vCPUs (AMD EPYC).", "phonopy, phonon density of states from given force constants (16 atoms): 2 s on 4 vCPUs (AMD EPYC).", "phonopy, phonon dispersion from given force constants (16 atoms): 2 s on 4 vCPUs (AMD EPYC).", "Together these used 5.4 vCPU-hours."]}}